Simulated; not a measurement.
{"formula": "KTlPb2Br6", "space_group": "R3", "property": "band gap", "method": {"name": "HSE06, without phonons or spin–orbit coupling, but for the values that name the coupling", "program": "dft", "known_error": "In our tests on 56 compounds of Tl, Pb or Bi, HSE06 without spin–orbit coupling missed the measured gap by 0.5 eV on average, and was usually too wide."}, "notes": ["HSE06's band edges were sought on its k-mesh, at points where the ground state's bands lie at or near their edges, and where its own levels pointed to a narrower gap. So a place that symmetry doesn't fix is usually taken from those bands, and is only rough.", "The change that spin–orbit coupling makes to the gap is from HSE06 made self-consistent with it.", "If this is a halide perovskite, its gap with the coupling is far too narrow: in our tests by 0.5 eV with germanium, and in static cubic cells by 1.1 to 2.1 with tin and 1.5 with lead.", "Coordinates of k are in the reciprocal axes of the conventional cell."], "structure": {"cell": {"a": 8.083, "c": 19.793}, "sites": [["K", "3a", 0, 0, 0], ["Tl", "3a", 0, 0, 0.5022], ["Pb", "3a", 0, 0, 0.285], ["Pb", "3a", 0, 0, 0.7838], ["Br", "9b", 0.0212, 0.6167, 0.5446], ["Br", "9b", 0.0247, 0.397, 0.0462]], "relaxed_in": "r²SCAN+rVV10", "starting_structure": "a calculated one from the Alexandria database"}, "values": {"band_gap_eV": 3.26, "gap_type": "indirect, but nearly direct", "valence_top_at": "Γ", "conduction_bottom_at": "near k = (0.09, 0, 0.13)", "least_direct_gap_eV": 3.28, "least_direct_gap_at": "Γ", "band_gap_with_spin_orbit_eV": 2.12, "least_direct_gap_with_spin_orbit_eV": 2.13}, "ground_state": {"method": "r²SCAN+rVV10", "program": "dft", "energy_above_hull_meV_per_atom": 52, "band_gap_eV": 2.93, "band_gap_with_spin_orbit_eV": 1.81, "magnetic_order": "none"}, "notes_on_the_results": {"notes": ["At their nearest, the two edges' k-points lie 0.09 Å⁻¹ apart."]}, "run_times": {"this_property": ["HSE06 single point with band energies, 2 runs (10 atoms, bands at 3 k-points): 17 s (2×2×2 k-mesh) and 38 s (3×3×3 k-mesh) on 16 vCPUs (Intel Xeon).", "HSE06+SOC single point with band energies (10 atoms, 2×2×2 k-mesh, bands at 3 k-points): 2.0 min on 16 vCPUs (Intel Xeon).", "Together these used 46 vCPU-minutes."]}}